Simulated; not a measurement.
{"material": "amorphous Fe₄₅Al₂₀Co₂₀B₁₅", "nominal_atomic_percent": {"Al": 20.0, "B": 15.0, "Co": 20.0, "Fe": 45.0}, "how_its_cells_were_made": "The learned potential PET-OMat-S 1.0 cooled 4 melts of about 100 atoms (starting temperature 2600 to 2900 K) at 73 to 80 K/ps, with its pressure corrected to DFT's, to 45% of their starting temperature, and then to 300 K in a few ps. VASP, in r²SCAN at one k-point, with collinear spin from a ferromagnetic start, then relaxed each glass's atoms and volume at 0 K. So fast a quench leaves more disorder than a real glass has, and the composition may really crystallise or unmix.", "cell": "Number 2 of 4. One cell's values scatter about the glass's.", "atoms_in_the_cell": {"Al": 21, "B": 15, "Co": 20, "Fe": 46}, "structure": {"method": "A learned potential's quench, relaxed in r²SCAN by VASP.", "cubic_cell_side_angstrom": 10.463, "positions_angstrom": {"Al": [[2.77, 8.03, 5.17], [5.18, 6.73, 5.26], [9.86, 2.32, 8.33], [6.94, 8.43, 3.38], [1.5, 1.91, 4.43], [6.08, 7.7, 7.58], [6.99, 9.54, 9.51], [9.88, 5.03, 7.97], [9.26, 3.25, 5.73], [5.85, 5.74, 2.9], [4.45, 10.45, 0.42], [9.44, 0.69, 0.16], [2.98, 0.28, 6.77], [0.61, 4.95, 10.35], [4.53, 8.16, 9.68], [2.47, 9.73, 2.38], [8.48, 8.31, 0.81], [6.46, 6.65, 0.08], [9.3, 7.65, 7.29], [4.11, 7.47, 1.58], [3.31, 3.0, 6.53]], "B": [[1.4, 2.91, 2.35], [1.95, 7.85, 8.81], [0.06, 9.49, 3.42], [6.64, 2.44, 2.06], [4.15, 2.19, 3.88], [7.98, 6.21, 4.06], [2.29, 6.19, 1.26], [3.22, 5.21, 7.74], [0.93, 9.25, 9.53], [6.44, 0.8, 6.84], [9.32, 4.61, 1.69], [7.45, 1.4, 3.18], [6.01, 2.28, 3.91], [7.31, 2.47, 0.31], [9.63, 5.52, 3.23]], "Co": [[7.2, 5.16, 5.74], [6.11, 8.82, 1.2], [1.82, 0.25, 0.37], [6.9, 2.67, 5.73], [1.25, 10.06, 4.85], [1.11, 4.93, 2.24], [5.3, 4.58, 7.01], [7.56, 5.9, 8.14], [10.26, 3.5, 3.53], [3.96, 3.85, 9.06], [5.07, 10.25, 8.11], [0.29, 7.85, 5.25], [4.55, 8.66, 3.56], [4.96, 6.02, 8.78], [4.66, 5.11, 0.69], [0.49, 1.0, 2.35], [5.0, 4.02, 4.76], [4.9, 1.38, 5.61], [2.09, 8.07, 0.38], [4.9, 3.45, 2.45]], "Fe": [[0.84, 2.43, 0.32], [5.34, 0.5, 2.83], [3.08, 1.7, 1.99], [1.11, 4.0, 6.11], [3.31, 1.65, 9.39], [8.74, 5.82, 10.23], [7.03, 0.56, 1.07], [1.61, 7.57, 2.94], [7.4, 1.45, 8.93], [1.39, 6.41, 7.2], [3.44, 5.89, 3.29], [1.15, 0.79, 8.71], [1.67, 3.56, 8.54], [8.0, 6.28, 2.06], [7.65, 7.64, 5.58], [0.44, 1.12, 6.49], [0.21, 9.16, 1.33], [2.72, 3.76, 3.75], [6.38, 4.15, 9.47], [8.51, 1.11, 6.69], [5.37, 2.3, 7.9], [7.11, 4.31, 1.24], [0.01, 7.37, 9.41], [7.49, 9.55, 7.14], [9.16, 9.55, 5.27], [9.38, 7.72, 3.4], [7.72, 3.96, 3.63], [3.46, 0.17, 4.32], [5.21, 2.42, 0.34], [3.58, 7.51, 7.43], [1.15, 5.76, 4.43], [8.85, 2.39, 1.91], [8.95, 3.5, 10.16], [7.77, 3.56, 7.7], [6.96, 0.19, 4.79], [3.17, 5.4, 5.72], [9.37, 1.26, 4.26], [9.58, 9.95, 8.37], [1.1, 9.03, 7.24], [2.92, 9.67, 8.92], [9.5, 5.67, 5.45], [5.18, 9.28, 5.82], [10.41, 6.75, 1.4], [2.76, 3.85, 0.79], [8.7, 10.15, 2.58], [2.72, 6.05, 9.59]]}}, "density": {"method": "The volume that VASP's r²SCAN gave after the learned potential's quench.", "known_error": "Against 31 measured amorphous metals it was 3% high on average, and its root-mean-square error in a change was 9%.", "g_per_cm3": 6.49}}